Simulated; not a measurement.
{"formula": "RbIn(SeO4)2", "space_group": "R-3", "property": "band gap", "method": {"name": "HSE06, without phonons or spin–orbit coupling, but for the values that name the coupling", "program": "dft", "known_error": "In our tests on crystals other than halides to which it gave 4 to 6 eV, HSE06 missed 14 measured band gaps by 0.4 eV on average, nearly always too narrow, and 28 edges of absorption by as much, either way."}, "notes": ["Coordinates of k are in the reciprocal axes of the conventional cell."], "values": {"band_gap_eV": 4.99, "gap_type": "indirect", "valence_top_at": "zone-boundary point k = (0, 0, 1.5)", "conduction_bottom_at": "Γ", "least_direct_gap_eV": 5.14, "least_direct_gap_at": "Γ", "band_gap_with_spin_orbit_eV": 4.99}, "structure": {"cell": {"a": 5.094, "c": 25.659}, "sites": [["Rb", "3a", 0, 0, 0], ["In", "3b", 0, 0, 0.5], ["Se", "6c", 0, 0, 0.2382], ["O", "6c", 0, 0, 0.3012], ["O", "18f", 0.012, 0.3127, 0.2167]], "relaxed_in": "r²SCAN", "starting_structure": "a calculated one, made by putting other elements into a structure from the Materials Project or the Crystallography Open Database and relaxing it with the learned potential PET-OMat"}, "ground_state": {"method": "r²SCAN", "program": "dft", "energy_above_hull_meV_per_atom": 0, "band_gap_eV": 3.75, "magnetic_order": "none"}, "notes_on_the_results": {"notes": ["Spin–orbit coupling doesn't change the gap in r²SCAN on this structure, and so is taken not to change HSE06's."]}, "run_times": {"this_property": ["HSE06 single point (12 atoms, 32 k-points): 9 s on 16 vCPUs (Intel Xeon).", "r²SCAN+SOC single point with band energies (12 atoms, 49 k-points, with a search for the band edges over many further k-points): 5 s on 16 vCPUs (AMD EPYC).", "Together these used 3.7 vCPU-minutes.", "Of these, the runs added for a study of the band edges with spin–orbit coupling (methods run: r²SCAN+SOC) used 80 vCPU-seconds.", "A calculation may also rest on runs that weren't added for it."]}}